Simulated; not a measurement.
{"molecule": "P(NEt2)2(OH)", "what": "The cross section and rate for the ionisation of bis(diethylamino)(hydroxy)phosphine by electrons, with its polarisability, in the gas", "formula": "C8H21N2OP", "ligands": {"NEt2": "diethylamido", "OH": "hydroxo"}, "about": "Each species is calculated as one molecule in vacuum, in its lowest form found. Molecules are chosen to fill series, and some have never been made.", "series": ["The ions of P(OH)X2, in the gas"], "method": {"structure": "The lowest form found of the neutral, a singlet, from starts that the learned potential OrbMol-v2 proposed. It was relaxed in ωB97X-D3(BJ), in PySCF.", "cross_section": "The binary-encounter-Bethe (BEB) model of Kim and Rudd (Phys. Rev. A 50, 3954), a formula with no fitted constant, on the binding and kinetic energies of Hartree–Fock orbitals from PySCF 2.15.1. Those are in def2-TZVP. The level with the largest share (95%) of the orbital that ωB97X-D3(BJ)'s ion lacks is moved to ωB97M-V's vertical ionisation energy, as is any that lies above that, and the others keep Hartree–Fock's energies, which are often too deep. The rates depend strongly on those levels, so they're rougher than the peak. It's the total over all the ions that a collision gives, but leaves out excitation followed by autoionisation. Orbitals of like energies are listed together. Atoms beyond Ne have that basis uncontracted, and SBKJC core potentials, after Huo and Kim (Chem. Phys. Lett. 319, 576). Ionisation from those cores is left out.", "on_G₀W₀'s_levels": "The same sum, on ωB97X-D3(BJ)'s orbitals in that basis, with their binding energies from PySCF's G₀W₀ (density-fitted, by analytic continuation), and with no level moved. Each estimates a band of the photoelectron spectrum, without spin–orbit coupling, though beyond about 20 eV a real band often breaks up into satellites. Levels that DFT puts deeper than 40 eV only keep DFT's energies, and are marked so. A level's make-up is Löwdin's, in the free atoms' orbitals.", "dipole_and_polarisability": "ωB97M-V without its VV10 term, in PySCF, with all electrons in x2c-TZVPPall and diffuse functions. The polarisability is the electronic part alone, from the dipole in small static fields."}, "checks_against_measurements": ["On 13 measured peak cross sections of main-group molecules (etchants, CO2 and halides of Si, Ga, Ge and Sn), BEB on Hartree–Fock's levels is off by a mean of 1.54 Å² (20.6%), and it misses the limits that were set beforehand (20% in values, 50% in their differences, and 85% of those with the right sign). Its mean signed error is -9.8%, and its largest is 3.71 Å². Its differences between related molecules are 38% off, and 10 of the 11 that are clearly not zero have the right sign. On those 13, BEB on G₀W₀'s levels is off by 22.7%, and misses the limits too. On 7 more (alcohols, oxides of nitrogen and C2H2), which are too few to judge, the two are off by 12.5% and 20.6%, or 16.1% and 19.5% with a rough value for SiMe4.", "The rates, and the cross sections away from the peak, aren't checked.", "On 240 measured photoelectron bands up to 20 eV, of 50 small closed-shell molecules with no metal (matched in order), G₀W₀ is off by a mean of 0.24 eV (1.6%) and at most 1.0 eV, which passes the limit of 3% that was set beforehand. On 58 measured first bands of closed shells, many with heavy atoms, G₀W₀ is off by a mean of 0.15 eV (1.3%) and at most 0.5 eV, which passes the limit of 3% that was set beforehand. Radicals' aren't checked.", "On 16 measured polarisabilities (of hydrides, halides, three metallocenes and OsO4), ωB97M-V is off by a mean of 0.31 Å³ (3.6%), which passes the limit of 6% that was set beforehand, as do its trends. It had no case like this one, so this counts as unchecked."], "vertical_ionisation_energy_eV": {"ωB97M-V": 7.34, "PBE0-D3(BJ)": 7.11, "r²SCAN-D4": 6.95, "B2GP-PLYP-D3(BJ)": 7.3}, "Hartree–Fock_orbitals_[binding_eV,kinetic_eV,electrons]": [[8.4, 37.1, 2, "moved to the ionisation energy"], [9.8, 46.0, 2], [10.8, 37.1, 2], [12.4, 37.4, 2], [12.9, 31.9, 4], [13.1, 31.7, 2], [13.6, 40.2, 2], [13.7, 33.5, 4], [13.9, 29.6, 2], [14.0, 32.8, 2], [14.5, 35.9, 4], [15.1, 34.2, 4], [15.6, 33.8, 2], [15.7, 30.0, 4], [16.0, 29.2, 2], [16.8, 39.1, 2], [17.3, 30.1, 4], [18.1, 28.3, 2], [18.5, 35.8, 2], [20.0, 38.7, 2], [21.3, 36.8, 2], [23.1, 34.4, 4], [23.5, 34.6, 2], [26.1, 38.6, 2], [26.8, 35.5, 2], [27.8, 36.4, 4], [32.5, 46.4, 2], [33.3, 45.6, 2], [36.8, 66.7, 2], [305.6, 435.9, 16], [422.7, 601.8, 4], [559.3, 794.4, 2]], "BEB_cross_section_Å²": {"8 eV": 0.163, "10 eV": 0.694, "12 eV": 1.49, "15 eV": 3.64, "20 eV": 9.87, "30 eV": 19.7, "50 eV": 28.3, "70 eV": 30.3, "100 eV": 29.7, "200 eV": 23.8, "500 eV": 14.0, "1000 eV": 8.5}, "its_peak": {"eV": 77, "Å²": 30.4}, "BEB_rate_coefficient_for_Maxwellian_electrons_m³_per_s": {"kT = 2 eV": {"value": 9.7e-16, "with_the_methods'_highest_and_lowest_ionisation_energies": [9.7e-16, 1.2e-15]}, "kT = 3 eV": {"value": 6.3e-15, "with_the_methods'_highest_and_lowest_ionisation_energies": [6.3e-15, 6.9e-15]}, "kT = 5 eV": {"value": 3.8e-14, "with_the_methods'_highest_and_lowest_ionisation_energies": [3.8e-14, 4e-14]}, "kT = 10 eV": {"value": 2e-13, "with_the_methods'_highest_and_lowest_ionisation_energies": [2e-13, 2e-13]}}, "on_G₀W₀'s_levels": {"G₀W₀_levels_[binding_eV,kinetic_eV,electrons,make-up]": [[7.6, 40.6, 2, "46% N 2p, 21% P 3p"], [8.6, 47.7, 2, "64% N 2p"], [9.8, 38.3, 2, "28% N 2p, 26% P 3p"], [11.4, 44.6, 2, "28% C 2p, 25% O 2p"], [12.0, 34.2, 2, "44% C 2p, 40% H 1s"], [12.3, 32.2, 4, "48% C 2p, 41% H 1s"], [12.3, 43.0, 2, "36% O 2p, 30% C 2p"], [12.8, 32.9, 4, "61% C 2p, 30% H 1s"], [13.1, 32.7, 6, "57% C 2p, 28% H 1s"], [13.6, 33.4, 2, "47% C 2p, 30% H 1s"], [13.8, 39.4, 2, "46% C 2p, 21% O 2p"], [13.9, 33.9, 2, "59% C 2p, 20% H 1s"], [14.5, 31.0, 6, "56% C 2p, 24% H 1s"], [14.8, 29.4, 2, "60% C 2p, 22% H 1s"], [15.3, 38.0, 2, "35% C 2p, 23% O 2p"], [15.9, 29.8, 4, "52% C 2p"], [16.5, 28.2, 2, "47% C 2p, 20% N 2p"], [16.9, 35.2, 2, "32% C 2p, 21% O 2p"], [18.1, 39.3, 2, "28% C 2p, 26% H 1s"], [19.1, 37.8, 2, "30% H 1s, 25% C 2s"], [20.6, 35.4, 4, "28% C 2s, 25% H 1s"], [20.9, 35.5, 2, "35% C 2s, 30% H 1s"], [22.8, 39.7, 2, "42% C 2s, 26% H 1s"], [23.4, 35.9, 2, "41% C 2s, 23% H 1s"], [24.2, 37.4, 4, "57% C 2s, 25% H 1s"], [27.5, 47.0, 2, "42% N 2s, 28% C 2s"], [28.2, 47.0, 2, "41% N 2s, 21% C 2s"], [31.2, 65.3, 2, "64% O 2s"], [279.6, 435.5, 16, "99% C 1s", "DFT's"], [391.7, 601.3, 4, "100% N 1s", "DFT's"], [522.8, 793.8, 2, "100% O 1s", "DFT's"]], "BEB_cross_section_Å²": {"8 eV": 0.0865, "10 eV": 0.759, "12 eV": 1.75, "15 eV": 5.06, "20 eV": 12.6, "30 eV": 23.7, "50 eV": 32.8, "70 eV": 34.6, "100 eV": 33.6, "200 eV": 26.6, "500 eV": 15.5, "1000 eV": 9.4}, "its_peak": {"eV": 74, "Å²": 34.7}, "BEB_rate_coefficient_for_Maxwellian_electrons_m³_per_s": {"kT = 2 eV": 1.1e-15, "kT = 3 eV": 7.8e-15, "kT = 5 eV": 4.7e-14, "kT = 10 eV": 2.4e-13}, "agreement": "Its first level, at 7.59 eV, is 3% above ωB97M-V's vertical ionisation energy. Its peak is 14% above that on Hartree–Fock's levels, and its rate at kT = 3 eV is 25% above theirs."}, "in_ωB97M-V": {"dipole_moment_D": 0.79, "mean_polarisability_Å³": 22.0}, "atoms_in_ωB97X-D3(BJ)_Å": "P 0.000 0.000 0.000; C 3.453 -1.534 -0.344; C 2.182 -1.170 -1.105; N 0.982 -1.368 -0.292; C 0.325 -2.660 -0.465; C -0.531 -2.782 -1.728; H 3.557 -0.886 0.539; H 4.347 -1.415 -0.978; H 3.417 -2.580 0.002; H 2.109 -1.766 -2.033; H 2.239 -0.118 -1.426; H -0.298 -2.859 0.419; H 1.110 -3.435 -0.467; H -1.358 -2.054 -1.711; H 0.062 -2.589 -2.636; H -0.964 -3.792 -1.813; C -3.142 -1.588 1.269; C -2.312 -0.309 1.361; N -0.876 -0.545 1.315; C -0.235 -1.119 2.494; C -0.161 -0.156 3.678; H -2.921 -2.278 2.099; H -2.936 -2.117 0.325; H -4.218 -1.357 1.308; H -2.576 0.244 2.280; H -2.564 0.353 0.517; H -0.761 -2.045 2.789; H 0.782 -1.417 2.197; H -1.160 0.156 4.019; H 0.407 0.743 3.398; H 0.345 -0.636 4.531; O 1.240 0.892 0.661; H 1.066 1.828 0.505", "run_times": ["ωB97X-D3(BJ) relaxations of a neutral species, with its vibrations, and its single points in four functionals and with spin–orbit coupling, and its ions at that structure, its Hartree–Fock orbitals and its dipole in small fields, in PySCF (33 atoms): 1,794 s on 16 vCPUs (Intel Xeon).", "ωB97X-D3(BJ) single points of a neutral and its cation, with the neutral's Hartree–Fock orbitals and G0W0 levels, in PySCF (33 atoms): 284 s on 16 vCPUs (AMD EPYC)."]}